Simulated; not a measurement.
{"formula": "BaCoF4", "space_group": "Cmc2_1", "property": "the electronic and static permittivities, Born charges and optical vibrations at Γ", "method": {"name": "the dielectric response, starting from the crystal as relaxed in HSE06", "program": "our DFT code", "as_run": ["Our DFT code calculated the response to a field and the vibrations at Γ by perturbation theory in HSE06, for the relaxed crystal, in its magnetic order and averaged over that order's domains. The force constants come from a coarser k-mesh than usual, on which soft polar vibrations come out too soft."], "in_general": "Perturbation theory gives the electronic permittivity and, except in most magnets, the Born charges. Where it can't take the ground state's functional, another stands in. Harmonic vibrations give the ions' part. Against measurements, r²SCAN's electronic permittivity was typically 5% off (HSE06's 2%), at worst 31% high or 66% low, and the top frequency 3%. Across 120 crystals, r²SCAN's static permittivity was typically 4% off below 20, and 21% above. Our DFT code gives the electrons' response and force constants. A repeat uses VASP. Our own scripts take slopes where runs give only forces or Berry phases, impose symmetry and sum rules, find the modes, and apply Gonze and Lee's formulas."}, "caution": "Some of these results are doubtful; see the notes after them.", "values": {"electronic_permittivity": null, "static_permittivity": null, "refractive_index": null, "birefringence": null, "lowest_optical_vibration_at_Γ_in_cm⁻¹": null, "highest_vibration_at_Γ_without_the_longitudinal_shift_in_cm⁻¹": null, "highest_vibration_at_Γ_with_the_longitudinal_shift_in_cm⁻¹": null}, "structure": {"cell": {"a": 4.182, "b": 14.809, "c": 5.913}, "sites": [["Ba", "4a", 0, 0.1494, 0], ["Co", "4a", 0, 0.4144, 0.0472], ["F", "4a", 0, 0.0791, 0.5607], ["F", "4a", 0, 0.3008, 0.238], ["F", "4a", 0, 0.3383, 0.7681], ["F", "4a", 0, 0.4695, 0.3702]], "relaxed_in": "HSE06", "starting_structure": "a measured one from the Crystallography Open Database"}, "notes_on_the_results": {"notes": ["Our DFT code calculated the response to a field and the vibrations at Γ by perturbation theory in HSE06, for the relaxed crystal, in its magnetic order and averaged over that order's domains. The force constants come from a coarser k-mesh than usual, on which soft polar vibrations come out too soft.", "This tool's values are printed only as calculated, and are too unsure to count as results. It has a soft vibration that may be polar, which may need a finer k-mesh than is used for a cell of this size.", "Electronic permittivity ε∞, with the ions held: 2.39 along a, 2.27 along b and 2.35 along c, with a mean of 2.34. Well below the gap and above the vibrations, the mean gives a refractive index of 1.529, and the birefringence is 0.039.", "Born charges in e, as means over directions: Ba +2.64 (principal values +2.29, +2.77 and +2.85), Co +2.21, F1 −1.20 (principal values −1.76, −1.03 and −0.80), F2 −1.24 (principal values −1.42, −1.17 and −1.11), F3 −1.23 (principal values −1.51, −1.23 and −0.96), F4 −1.18 (principal values −1.63, −0.96 and −0.95). For a shift and a field along c they are +2.65, +2.26, −0.99, −1.19, −1.46 and −1.27.", "The static permittivity is too unsure to count as a result. It rests on a soft polar vibration, at about 46 cm⁻¹, which may need a finer k-mesh than this calculation has. As calculated, the static permittivity would be 8.41 along a, 19.4 along b and 8.58 along c, with a mean of 12.1. The polar vibrations' mean frequency, weighted by what each adds and taken over inverse squares, is only roughly 64 cm⁻¹.", "Optical vibrations at Γ, without the longitudinal shift, run from 46 to 468 cm⁻¹, and number 33. The lowest one's kinetic energy is 58% Ba and 34% F, and the highest one's 97% F. With the field that a long polar wave brings, the highest frequency in any direction is 485 cm⁻¹, and that vibration's kinetic energy is 84% F and 15% Co."], "on_the_method": {"caveats": ["This tool's values are printed only as calculated, and are too unsure to count as results. It has a soft vibration that may be polar, which may need a finer k-mesh than is used for a cell of this size.", "The static permittivity is too unsure to count as a result. It rests on a soft polar vibration, at about 46 cm⁻¹, which may need a finer k-mesh than this calculation has."]}}, "run_times": {"this_calculation": ["Our DFT code, HSE06 DFPT Γ-point phonons with their ground state (24 atoms, 12 k-points, spin-polarised): 3.6 h on 32 vCPUs (Intel Xeon).", "Our DFT code, HSE06 single point (24 atoms, 18 k-points, spin-polarised): 6.7 min on 16 vCPUs (Intel Xeon).", "Our DFT code, HSE06 DFPT permittivity and Born charges with their ground state (24 atoms, 18 k-points, spin-polarised): 22 min on 32 vCPUs (AMD EPYC).", "Together these used 130 vCPU-hours."]}}